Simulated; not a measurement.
{"formula": "BaAs", "space_group": "P-62m", "property": "band gap under pressure", "method": {"name": "r²SCAN+rVV10, from cells of slightly less and more volume with the shape and atoms relaxed, at 0 K", "program": "dft", "known_error": "In our tests of r²SCAN on nine mostly stiff crystals without moments, the gap's dE/d ln V was on average 1.0 eV from the measured one and its dE/dP 7 meV per GPa, though a soft crystal's error per GPa can be many times that."}, "caution": "Some of these results are doubtful; see the notes after them.", "values": {"gap_slope_with_pressure_meV_per_GPa": 15.6, "gap_slope_with_log_volume_eV": -0.59, "least_direct_gap_slope_with_log_volume_eV": 0.61, "hydrostatic_bulk_modulus_GPa": 37.9}, "structure": {"cell": {"a": 8.707, "c": 6.535}, "sites": [["Ba", "3f", 0.3066, 0, 0], ["Ba", "3g", 0.6424, 0, 0.5], ["As", "2e", 0, 0, 0.3108], ["As", "4h", "1/3", "2/3", 0.1951]], "relaxed_in": "r²SCAN+rVV10", "starting_structure": "a calculated one, made by putting other elements into a structure from the Materials Project or the Crystallography Open Database and relaxing it with the learned potential PET-OMat"}, "ground_state": {"method": "r²SCAN+rVV10", "program": "dft", "energy_above_hull_meV_per_atom": 1, "band_gap_eV": 0.59, "magnetic_order": "none"}, "notes_on_the_results": {"notes": ["With 2% less and more volume (steps of 0.02 in ln V), and the shape and atoms relaxed, the pressure changes by +0.79 and −0.73 GPa, which is a bulk modulus of 37.9 GPa. Each 1% of volume changes a by 0.32% and c by 0.37%.", "The r²SCAN+rVV10 gap changes by +11 meV when squeezed and by −12 meV when stretched, so dE/d ln V is −0.59 eV and dE/dP is 15.6 meV per GPa.", "The least direct gap changes by −14 meV when squeezed and by +10 meV when stretched, so its dE/d ln V is 0.61 eV and its dE/dP is −16.0 meV per GPa.", "A slope of under 1 eV in the volume is within the method's error, so even its sign is unsure.", "The remaining notes are on the crystal's structure and ground state.", "At its size, the gap in r²SCAN+rVV10 is typically 20 to 40% too narrow, by our tests, and can be under half the real one."]}, "run_times": {"this_property": ["r²SCAN+rVV10 relaxation in a fixed cell, 5 runs (12 atoms, 150 k-points): from 13 s (2 steps) to 23 s (3 steps) on 16 vCPUs (AMD EPYC), summing to 93 s.", "r²SCAN+rVV10 single point with band energies, 3 runs (12 atoms, 80 k-points, bands at 28 k-points): 12 to 13 s each on 16 vCPUs (AMD EPYC), summing to 38 s.", "Together these used 35 vCPU-minutes."]}}